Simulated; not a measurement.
{"formula": "Ni2RuPd", "space_group": "P4/mmm", "property": "plasma frequency and Fermi velocity", "method": {"name": "r²SCAN", "program": "The DFT code and BoltzTraP2 26.3.1", "known_error": "In our tests on 28 metals, its plasma frequencies missed the measured ones by 13% in the median and were mostly too high, most of all in the magnets Fe and FeSn, at 1.7 and 2.6 times the measured."}, "notes": ["BoltzTraP2 interpolated the bands from 910 irreducible k-points. The sums over the Fermi surface are at 300 K, without spin–orbit coupling. The plasma frequency is Drude's, unscreened. All electrons are taken to have one mean free path λ, which isn't calculated. Correlations that make electrons heavier are left out."], "structure": {"cell": {"a": 2.626, "c": 7.169}, "sites": [["Ni", "2g", 0, 0, 0.2395], ["Ru", "1c", 0.5, 0.5, 0], ["Pd", "1d", 0.5, 0.5, 0.5]], "relaxed_in": "r²SCAN", "starting_structure": "a calculated one from the Alexandria database"}, "values": {"plasma_frequency_eV": 5.56, "rms_fermi_velocity_1e5_m_per_s": 4.32, "resistivity_times_mean_free_path_1e-16_ohm_m2": 7.5, "lowest_plasma_frequency_eV": 4.6, "highest_plasma_frequency_eV": 5.98, "resistivity_times_mean_free_path_along_best_axis_1e-16_ohm_m2": 6.44, "resistivity_times_mean_free_path_along_worst_axis_1e-16_ohm_m2": 11.2}, "ground_state": {"method": "r²SCAN", "program": "dft", "energy_above_hull_meV_per_atom": 109, "magnetic_order": "none"}, "notes_on_the_results": {"notes": ["The plasma frequency is 5.98 eV in the ab plane and 4.60 along c, with a root mean square of 5.56. On their own k-mesh, these sums have 0.78 states per eV and atom at the Fermi level.", "The resistivity times λ is 6.44 × 10⁻¹⁶ Ω m² in the ab plane and 11.2 along c, with a harmonic mean of 7.50."]}, "run_times": {"this_property": ["r²SCAN single point with band energies, 5 runs (4 atoms, 864 k-points): from 12 s (bands at 164 k-points) to 20 s (bands at 320 k-points) on 4 vCPUs (Intel Xeon), summing to 82 s.", "BoltzTraP2, band interpolation and Boltzmann transport, 3 runs (4 atoms, 10 bands): from 13 s (164 irreducible k-points) to 27 s (910 irreducible k-points) on 4 vCPUs (AMD EPYC), summing to 56 s.", "Together these used 9.2 vCPU-minutes."]}}